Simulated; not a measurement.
{"formula": "IrAsTe", "space_group": "P2_1/c", "property": "relaxed structure and formation energy", "method": {"name": "r²SCAN", "program": "our DFT code", "known_error": "On compounds other than oxides and halides in our tests, it missed measured formation enthalpies by 0.06 eV per atom and volumes by 1.6% on average. Its competing phases and elements may have used any of our builds. Put on one zero, their energies agreed within 0.13 meV per atom in nine of ten, but about one magnetic run in fifty ended in another state."}, "notes": ["A learned potential took the relaxation's first steps, and DFT finished it. No distortion of lower symmetry was looked for, except any that an order of spins or orbitals brings, so the crystal may be unstable against one.", "The values with spin–orbit coupling rest on a further run, with no atom moved. All the others leave it out. In our tests on six compounds, our DFT code and VASP differed by 0.01 eV per atom on average in the coupling's effect on the formation energy.", "The hull is built from a list of measured and predicted phases of these elements, in the same method. Most of those were relaxed by a learned potential and then loosely by DFT, which in a few left the potential's cell as it was.", "In our tests the cohesive energies of 22 transition metals missed by 0.4 eV per atom on average, and a compound carries its elements' errors in proportion.", "The formation energy is relative to fcc Ir, black As (not its usual form) and trigonal Te."], "caution": "Some of these results are doubtful; see the notes after them.", "structure": {"cell": {"a": 6.434, "b": 6.204, "c": 6.414, "beta": 104.33}, "sites": [["Ir", "4e", 0.2358, 0.0129, 0.2457], ["As", "4e", 0.134, 0.1303, 0.8641], ["Te", "4e", 0.3481, 0.624, 0.1519]], "relaxed_in": "r²SCAN", "before_relaxation": {"source": "a calculated one from the Alexandria database", "space_group": "P2_1/c", "cell": {"a": 6.478, "b": 6.243, "c": 6.459, "beta": 104.09}, "sites": [["Ir", "4e", 0.236, 0.013, 0.2459], ["As", "4e", 0.1332, 0.131, 0.8651], ["Te", "4e", 0.3488, 0.6242, 0.1515]]}}, "values": {"formation_energy_eV_per_atom": -0.496, "energy_above_hull_meV_per_atom": 7, "cohesive_energy_eV_per_atom": 4.58, "band_gap_eV": 0.32, "gap_is_direct": false, "least_direct_gap_eV": 0.86, "density_g_per_cm3": 10.57, "volume_Å3_per_atom": 20.67, "magnetic_order": "none", "formation_energy_with_spin_orbit_eV_per_atom": -0.482, "band_gap_with_spin_orbit_eV": 0.26, "least_direct_gap_with_spin_orbit_eV": 0.72, "dimensions_of_bonding": 3, "is_polar": false, "nearest_neighbours_Å": {"Ir–As": 2.47, "Ir–Te": 2.63}, "neighbours": {"Ir": "3 As (1 at 2.47 and 2 at 2.48 Å) and 3 Te (1 at 2.63, 1 at 2.66 and 1 at 2.68 Å) [IrAs₃Te₃ octahedron, angles 80 to 100°]", "As": "3 Ir (1 at 2.47 and 2 at 2.48 Å) and 1 Te at 2.68 Å", "Te": "3 Ir (1 at 2.63, 1 at 2.66 and 1 at 2.68 Å) and 1 As at 2.68 Å"}, "shortest_distances_of_other_pairs_Å": {"Ir–Ir": 3.8}, "lowest_mixture_of_other_formulas": [{"formula": "IrAs2", "space_group": "P2_1/c", "share_of_atoms": 0.5, "formation_energy_eV_per_atom": -0.555, "structure_is_from": "the Materials Project"}, {"formula": "IrTe2", "space_group": "Pnma", "share_of_atoms": 0.5, "formation_energy_eV_per_atom": -0.346, "structure_is_from": "the Materials Project"}], "energy_above_that_mixture_meV_per_atom": -46}, "measured": ["Measured on IrAsTe (pyrite-type derivative): density 11.19 g/cm³ (298 K, X-ray density).", "Measured on IrAsTe (pyrite type, Pa-3): density 11.19 g/cm³ (298 K, X-ray density)."], "notes_on_the_results": {"notes": ["With a gap as narrow as this crystal's, r²SCAN can put the wrong valley lowest, as it does in Ge.", "Through its 3 As, Ir shares an edge with 1 Ir, and corners with 4 Ir (Ir–As–Ir 123°). That count leaves out Te.", "The crystal lies 7 meV per atom above another structure of this formula, one from the Materials Project in space group P2_13. That structure has a formation energy of −0.503 eV per atom and 19.9 Å³ per atom, and is listed with 12 atoms in its primitive cell. On its own mesh of k-points, that structure's gap is 1.1 eV in r²SCAN.", "The IrTe₂ in the mixture lies 37 meV per atom below a measured form, which is in space group P-3m1 (COD 9009106).", "No moments survive from a start with parallel spins.", "The band gap is indirect, from a point near k = (0.36, 0, −0.37) to the zone-boundary point k = (0.5, 0.5, −0.5). The least direct gap lies at the zone-boundary point k = (0.5, 0.5, −0.5). Here k is in the reciprocal axes of the conventional cell.", "In r²SCAN, a gap as narrow as this crystal's is often half the real one, or less."]}, "run_times": {"relaxation_and_ground_state": ["The learned potential PET-MAD, first guess at the structure, which DFT may not use (12 atoms): 15 s on 4 vCPUs (AMD EPYC).", "Our DFT code, r²SCAN single point, 4 runs (12 atoms): from 9 s (48 k-points) to 25 s (192 k-points) on 4 vCPUs (AMD EPYC), summing to 71 s.", "Our DFT code, r²SCAN relaxation (12 atoms, 80 k-points, 7 steps): 8 s on 16 vCPUs (AMD EPYC).", "Our DFT code, r²SCAN single point with band energies (12 atoms, 90 k-points, bands at 180 k-points): 13 s on 16 vCPUs (AMD EPYC).", "Our DFT code, r²SCAN single point with band energies (12 atoms, 90 k-points, bands at 30 k-points): 23 s on 4 vCPUs (AMD EPYC).", "Our DFT code, r²SCAN+SOC single point with band energies (12 atoms, 48 k-points, bands at 15 k-points): 11 s on 16 vCPUs (AMD EPYC).", "Together these used 16 vCPU-minutes."]}}